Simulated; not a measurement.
{"formula": "CaLaMg2Ni", "space_group": "P4/mmm", "property": "Bader charges", "method": {"name": "r²SCAN, with Bader's analysis of the density", "program": "our DFT code", "known_error": "In our tests on over 100 crystals, our DFT code's and VASP's mean charges of an element differed by 0.01 e in the median, and by about 0.3 e at most, in perchlorates, where our DFT code's match a calculation with all the electrons."}, "notes": ["A Bader charge is not an oxidation state: in a salt it's usually smaller, and in an alloy it also counts how the atoms share the space.", "Our own script averages the atoms' charges, and gives any maximum of the density on a bond between two like atoms of a non-metal or metalloid to those atoms.", "Electrons between the atoms, as in an electride, count as an atom's unless the density has a maximum there."], "values": {"mean_charges_e": {"Ca": 1.08, "La": 0.74, "Mg": 0.68, "Ni": -3.18}, "mean_basin_volumes_Å3": {"Ca": 21.1, "La": 30.7, "Mg": 19.4, "Ni": 46.4}}, "structure": {"cell": {"a": 5.214, "c": 5.045}, "sites": [["Ca", "1a", 0, 0, 0], ["La", "1c", 0.5, 0.5, 0], ["Mg", "2e", 0, 0.5, 0.5], ["Ni", "1d", 0.5, 0.5, 0.5]], "relaxed_in": "r²SCAN", "starting_structure": "a calculated one from the Alexandria database"}, "ground_state": {"method": "r²SCAN", "program": "our DFT code", "energy_above_hull_meV_per_atom": 56, "magnetic_order": "none"}, "run_times": {"this_property": ["Our DFT code, r²SCAN single point with Bader charges (5 atoms, 640 k-points): 15 s on 4 vCPUs (AMD EPYC)."]}}